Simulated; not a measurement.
{"material": "amorphous SiO₂/largely crystalline HfO₂ with an oxide layer of 75% Y and 25% Mo", "family": "dipole layers between amorphous silica and largely crystalline hafnia", "design": {"dopant": "Y", "codopant": "Mo", "share": 25}, "added_cations_1e14_per_cm2": {"Mo": 1.81, "Y": 5.44}, "method": "Learned potentials made this structure. NEP89 quenched the two films, and PET-MAD relaxed them, and then, with every mass set to 25 u, melted the middle of the stack at 5000 K, held it at 3200 K for 4.5 ps, cooled it to 1400 K in 9 ps and then to 100 K, and relaxed it. r²SCAN at 500 eV (PAW, Γ point, dipole correction) then relaxed it for up to 12 steps, towards 0.12 eV/Å. Atoms tagged 0 stayed where the potentials put them, and those tagged 2 moved as one body. The undoped stacks' and crystalline oxides' values were calculated beforehand in the DFT code, with the same PAW files. A threshold shift is the vacuum step of a blank, which is the same stack with a layer of HfO₂, less this stack's.", "check_against_measurements": "This method missed its check: for six elements, differences between mean shifts were 0.32 V off, where 0.25 was allowed and predicting no change gives 0.44. That supports a large change's direction, and not its size. The other quantities are unchecked. No measured shift was compared for Mo. Measured with Y alone, in other stacks: −0.14 V for 0.1 nm of its oxide, and −0.22 V for 0.7 nm (Zheng et al., IEEE Transactions on Electron Devices, 2022).", "limits": "There is no silicon channel, gate metal or fixed charge, and the layer was put at the interface by hand. The potentials have no explicit long-range electrostatics. PET-MAD's energies favour large dipoles more than r²SCAN's do, so it probably exaggerates differences between layers. The slab's free faces can set its gap. The melt's height is fixed by an assumed volume for each oxide, which the added thickness mostly repeats.", "note": "This is one small glass. Its step scatters from glass to glass by 0.6 to 1.2 V, depending on the layer, so only the mean of many is a prediction. A state's shares are as the DFT code divides it among the atoms, and another division would give other shares.", "zero_of_the_shifts": "The blank only adds HfO₂ to HfO₂, which should shift nothing, yet its vacuum step lies 0.26 ± 0.05 V from that of the stack with no layer, for an unknown cause. So the zero of these shifts is unsure by about that much, and those from the blank were mostly more negative than the measured ones.", "threshold_shift_of_all_cells_V": {"mean": -0.419, "standard_error": 0.08, "cells": 128, "mean_from_the_stack_with_no_layer": -0.154}, "r2SCAN": {"vacuum_step_hafnia_less_silica_eV": -0.48, "slab_gap_eV": 2.495, "highest_filled_state_shares": {"Si": 0.0, "O": 0.95, "Hf": 0.04, "Y": 0.0, "Mo": 0.0}, "lowest_empty_state_shares": {"Si": 0.0, "O": 0.37, "Hf": 0.02, "Y": 0.03, "Mo": 0.57}, "threshold_shift_V": -1.437, "largest_force_left_eV_per_angstrom": 0.392, "dopants": {"Mo": {"effective_coordination_number": 4.78, "oxygen_bond_angstrom": 1.839, "share_of_its_oxygens_on_Si": 0.0, "share_of_its_oxygens_on_Hf": 0.5}, "Y": {"effective_coordination_number": 5.29, "oxygen_bond_angstrom": 2.258, "share_of_its_oxygens_on_Si": 0.32, "share_of_its_oxygens_on_Hf": 0.52}}, "Si_O_Si_bridges": 45, "oxygens_on_one_Si": 6, "O_O_bonds": 0}, "structure_from_the_learned_potentials": {"cell_angstrom": [10.5, 10.5, 29.0], "elements": "Si Si O O Si O Si O O O O O Si O O O Si O O O O Si O O Si O O O O O Si O O O O O O Si O O Si O O O Si O O O O O O Si O Si O O O Si O Si Si O Si Si Si Si Si O Si O Si O O O O Hf O Hf O O Hf O O Hf Hf Hf O Hf Hf O Hf O O O O O O O O Hf Hf O O O Hf Hf O Hf O O O O O Hf O O Hf Hf O O O Hf O O O O O Hf O O O Hf Hf O O O O Hf Hf Hf O O O O O Y Y O O O O Mo O O O O O O O Y O Y O Y Mo O Y", "tags": "11101100101010010100111100111001100011101110011100100000011110100000011022212222111112112111122221212221221222112112221111211121112221221121212111111111111111111111111", "positions_angstrom": [[9.818, 7.867, 11.168], [10.074, 4.84, 11.106], [9.288, 7.867, 9.656], [8.092, 8.083, 7.475], [0.165, 2.67, 8.844], [8.647, 8.086, 12.282], [3.524, 4.917, 7.501], [3.116, 3.634, 6.556], [1.839, 9.855, 9.757], [4.098, 6.416, 5.009], [3.981, 3.11, 11.119], [0.769, 2.7, 5.58], [8.616, 9.481, 13.212], [2.774, 8.664, 5.979], [2.64, 6.227, 7.142], [7.623, 1.291, 9.489], [5.498, 5.743, 5.641], [0.108, 4.033, 9.748], [1.29, 6.825, 5.053], [4.812, 10.078, 5.573], [4.301, 8.458, 9.898], [4.394, 4.573, 10.404], [0.068, 6.422, 11.28], [3.912, 0.463, 10.575], [6.309, 0.128, 5.767], [5.06, 5.32, 7.148], [0.158, 9.281, 11.369], [4.292, 6.392, 14.079], [3.467, 4.659, 9.093], [6.863, 2.955, 7.21], [2.055, 2.389, 6.536], [5.197, 2.079, 9.015], [7.49, 9.323, 14.398], [10.346, 6.828, 7.394], [1.585, 2.335, 8.094], [8.13, 5.674, 8.488], [1.498, 0.842, 12.088], [7.241, 0.526, 10.915], [6.084, 1.517, 11.5], [6.619, 6.899, 5.585], [0.843, 0.192, 10.739], [0.027, 1.334, 9.857], [6.596, 6.987, 10.211], [3.594, 10.123, 8.008], [2.75, 7.057, 5.748], [8.42, 4.999, 10.974], [5.982, 4.556, 10.043], [1.775, 0.026, 16.811], [6.418, 1.572, 5.008], [9.166, 7.465, 5.153], [6.566, 9.584, 10.567], [3.431, 10.082, 6.402], [10.021, 4.987, 5.643], [7.791, 7.989, 5.868], [2.642, 0.963, 6.038], [6.151, 4.342, 5.034], [6.517, 0.387, 7.352], [3.879, 6.873, 12.595], [2.571, 7.764, 12.511], [3.426, 9.797, 9.552], [4.803, 1.785, 10.565], [9.66, 3.036, 7.563], [7.29, 5.536, 9.923], [9.029, 7.041, 8.315], [10.364, 6.546, 5.783], [6.956, 3.012, 5.577], [6.589, 1.735, 8.238], [8.534, 3.008, 5.181], [9.867, 3.431, 5.988], [0.21, 4.021, 12.31], [5.708, 8.236, 10.717], [7.341, 9.453, 5.315], [5.938, 7.378, 23.986], [8.331, 9.127, 21.979], [3.131, 0.377, 23.933], [7.995, 5.665, 19.917], [5.61, 2.128, 22.175], [9.748, 0.374, 22.464], [5.938, 0.378, 23.986], [3.081, 9.128, 21.976], [0.177, 7.224, 18.563], [9.404, 2.349, 18.356], [6.905, 3.936, 20.209], [0.27, 3.871, 18.821], [5.406, 3.878, 18.736], [7.082, 9.127, 23.563], [4.079, 5.507, 18.259], [8.058, 2.184, 19.87], [4.496, 7.378, 22.459], [9.352, 5.454, 18.345], [0.076, 0.63, 18.258], [9.459, 0.491, 20.214], [4.058, 7.567, 16.405], [5.61, 5.627, 22.174], [3.08, 2.129, 21.977], [0.689, 0.374, 23.989], [3.08, 5.631, 21.977], [5.317, 2.591, 14.064], [8.379, 3.878, 23.938], [2.882, 9.04, 19.812], [1.834, 5.625, 23.564], [5.938, 3.879, 23.988], [0.359, 9.126, 22.176], [1.548, 8.132, 15.419], [7.083, 5.627, 23.564], [1.834, 2.125, 23.564], [7.015, 7.478, 19.859], [7.083, 2.126, 23.564], [0.688, 3.876, 23.992], [3.129, 3.877, 23.932], [4.198, 7.394, 20.212], [9.481, 7.269, 20.286], [8.33, 2.128, 21.98], [8.489, 9.097, 16.42], [8.303, 0.214, 12.104], [3.13, 7.378, 23.935], [9.746, 7.375, 22.464], [4.497, 3.878, 22.46], [4.206, 0.334, 20.311], [9.46, 3.899, 20.39], [4.209, 3.932, 20.356], [2.81, 5.653, 19.86], [0.358, 5.625, 22.177], [4.187, 2.124, 18.464], [7.543, 3.549, 15.594], [7.069, 9.395, 17.924], [0.358, 2.126, 22.179], [2.761, 1.993, 19.843], [1.712, 3.884, 20.207], [1.908, 8.29, 18.025], [0.69, 7.375, 23.989], [1.835, 9.124, 23.563], [9.746, 3.875, 22.465], [1.603, 7.293, 20.148], [8.38, 7.378, 23.939], [8.38, 0.376, 23.937], [4.178, 9.461, 18.132], [8.16, 9.193, 19.84], [4.498, 0.379, 22.461], [5.534, 0.531, 18.516], [5.609, 9.128, 22.173], [6.684, 2.293, 18.319], [8.33, 5.629, 21.979], [6.801, 7.35, 16.139], [3.572, 9.691, 14.851], [3.29, 5.386, 16.002], [5.428, 8.269, 14.74], [9.721, 9.097, 18.506], [3.922, 5.644, 11.506], [9.995, 9.609, 13.998], [9.487, 0.236, 16.613], [2.676, 9.056, 16.408], [1.408, 5.493, 18.115], [1.39, 2.276, 18.281], [5.222, 7.888, 12.261], [4.941, 3.869, 16.499], [2.39, 4.04, 14.613], [6.917, 0.376, 20.016], [5.809, 0.971, 16.306], [1.572, 9.384, 13.478], [9.51, 7.38, 16.623], [2.032, 3.133, 12.851], [1.674, 0.191, 19.69], [5.484, 7.424, 18.207], [5.982, 2.638, 15.628], [6.728, 5.455, 18.178], [8.065, 5.643, 16.495]]}, "structure_after_r2SCAN": {"cell_angstrom": [10.5, 10.5, 29.0], "elements": "Si Si O O Si O Si O O O O O Si O O O Si O O O O Si O O Si O O O O O Si O O O O O O Si O O Si O O O Si O O O O O O Si O Si O O O Si O Si Si O Si Si Si Si Si O Si O Si O O O O Hf O Hf O O Hf O O Hf Hf Hf O Hf Hf O Hf O O O O O O O O Hf Hf O O O Hf Hf O Hf O O O O O Hf O O Hf Hf O O O Hf O O O O O Hf O O O Hf Hf O O O O Hf Hf Hf O O O O O Y Y O O O O Mo O O O O O O O Y O Y O Y Mo O Y", "tags": "11101100101010010100111100111001100011101110011100100000011110100000011022212222111112112111122221212221221222112112221111211121112221221121212111111111111111111111111", "positions_angstrom": [[9.791, 7.863, 11.147], [10.079, 4.814, 11.116], [9.315, 7.882, 9.626], [8.092, 8.083, 7.475], [0.164, 2.68, 8.843], [8.565, 8.122, 12.194], [3.524, 4.917, 7.501], [3.116, 3.634, 6.556], [1.818, 9.863, 9.75], [4.098, 6.416, 5.009], [3.968, 3.111, 11.043], [0.769, 2.7, 5.58], [8.536, 9.558, 13.051], [2.774, 8.664, 5.979], [2.64, 6.227, 7.142], [7.654, 1.357, 9.446], [5.498, 5.743, 5.641], [0.092, 4.054, 9.722], [1.29, 6.825, 5.053], [4.812, 10.078, 5.573], [4.322, 8.462, 9.797], [4.377, 4.571, 10.378], [0.018, 6.419, 11.31], [3.916, 0.44, 10.585], [6.309, 0.128, 5.767], [5.06, 5.32, 7.148], [0.114, 9.284, 11.35], [4.151, 6.576, 13.947], [3.442, 4.663, 9.075], [6.863, 2.955, 7.21], [2.055, 2.389, 6.536], [5.192, 2.048, 9.003], [7.298, 9.599, 14.098], [10.346, 6.828, 7.394], [1.585, 2.335, 8.094], [8.13, 5.674, 8.488], [1.433, 0.831, 12.082], [7.255, 0.573, 10.839], [6.09, 1.524, 11.475], [6.619, 6.899, 5.585], [0.814, 0.21, 10.723], [0.003, 1.334, 9.82], [6.622, 7.009, 10.155], [3.594, 10.123, 8.008], [2.75, 7.057, 5.748], [8.413, 4.985, 10.968], [5.969, 4.571, 10.021], [1.554, 0.291, 16.288], [6.418, 1.572, 5.008], [9.166, 7.465, 5.153], [6.587, 9.626, 10.486], [3.431, 10.082, 6.402], [10.021, 4.987, 5.643], [7.791, 7.989, 5.868], [2.642, 0.963, 6.038], [6.151, 4.342, 5.034], [6.517, 0.387, 7.352], [3.814, 6.971, 12.433], [2.535, 7.886, 12.246], [3.406, 9.796, 9.549], [4.782, 1.781, 10.558], [9.66, 3.036, 7.563], [7.289, 5.532, 9.917], [9.029, 7.041, 8.315], [10.364, 6.546, 5.783], [6.956, 3.012, 5.577], [6.589, 1.735, 8.238], [8.534, 3.008, 5.181], [9.867, 3.431, 5.988], [0.241, 3.979, 12.283], [5.729, 8.271, 10.61], [7.341, 9.453, 5.315], [5.775, 7.682, 23.581], [8.167, 9.431, 21.574], [2.967, 0.681, 23.528], [7.877, 5.927, 19.51], [5.446, 2.432, 21.77], [9.584, 0.678, 22.059], [5.774, 0.682, 23.581], [2.918, 9.433, 21.571], [0.005, 7.52, 18.156], [9.251, 2.667, 17.948], [6.749, 4.231, 19.812], [0.134, 4.166, 18.406], [5.243, 4.172, 18.352], [6.919, 9.431, 23.158], [3.951, 5.847, 17.919], [7.909, 2.482, 19.472], [4.333, 7.682, 22.054], [9.219, 5.712, 17.923], [-0.095, 0.942, 17.825], [9.298, 0.783, 19.781], [4.089, 7.944, 16.157], [5.446, 5.931, 21.769], [2.917, 2.433, 21.572], [0.525, 0.678, 23.584], [2.917, 5.935, 21.572], [4.392, 2.907, 13.711], [8.215, 4.183, 23.533], [2.69, 9.344, 19.462], [1.67, 5.929, 23.159], [5.774, 4.183, 23.583], [0.195, 9.43, 21.771], [1.704, 8.111, 15.24], [6.92, 5.931, 23.159], [1.67, 2.43, 23.159], [6.908, 7.754, 19.493], [6.919, 2.431, 23.159], [0.525, 4.18, 23.587], [2.966, 4.182, 23.527], [4.054, 7.736, 19.807], [9.35, 7.55, 19.869], [8.167, 2.433, 21.575], [8.431, 9.334, 16.042], [8.399, 0.287, 11.937], [2.967, 7.682, 23.53], [9.583, 7.679, 22.059], [4.334, 4.183, 22.055], [4.051, 0.621, 19.903], [9.313, 4.201, 19.977], [4.05, 4.242, 19.96], [2.661, 5.967, 19.49], [0.195, 5.93, 21.772], [4.029, 2.429, 18.095], [6.998, 3.904, 14.919], [6.847, 9.698, 17.537], [0.194, 2.43, 21.774], [2.595, 2.286, 19.445], [1.554, 4.185, 19.792], [1.715, 8.635, 17.683], [0.527, 7.68, 23.584], [1.672, 9.428, 23.158], [9.583, 4.179, 22.06], [1.456, 7.596, 19.779], [8.216, 7.682, 23.534], [8.216, 0.68, 23.532], [3.907, 9.87, 17.698], [7.983, 9.506, 19.436], [4.334, 0.683, 22.056], [5.398, 0.85, 18.126], [5.445, 9.432, 21.768], [6.527, 2.571, 17.942], [8.167, 5.934, 21.574], [6.791, 7.612, 15.781], [3.421, 9.926, 14.532], [2.866, 5.957, 15.832], [5.323, 8.51, 14.46], [9.516, 9.382, 18.058], [3.912, 5.677, 11.439], [9.818, 9.551, 14.012], [9.268, 0.577, 16.238], [2.662, 9.396, 16.179], [1.286, 5.827, 17.722], [1.243, 2.563, 17.86], [5.202, 7.947, 12.135], [4.601, 4.141, 16.189], [2.022, 4.425, 14.654], [6.759, 0.676, 19.642], [5.502, 1.38, 15.877], [1.465, 9.374, 13.38], [9.439, 7.601, 16.245], [2.093, 3.187, 13.093], [1.506, 0.495, 19.285], [5.418, 7.671, 17.876], [5.455, 3.002, 15.118], [6.606, 5.714, 17.758], [7.947, 5.866, 16.043]]}, "run_times": ["melt and quench of 2 cells with the learned potential PET-MAD, 64 runs (167 atoms): 3,238 to 5,527 s each on 4 vCPUs (AMD EPYC, Intel Xeon).", "r²SCAN relaxation, 128 runs (167 atoms): 131 to 953 s each on 16 vCPUs (AMD EPYC, Intel Xeon).", "HSE06 single point, 4 runs (167 atoms): 482 to 805 s each on 16 vCPUs (AMD EPYC, Intel Xeon)."]}